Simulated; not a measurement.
{"formula": "Ra3P2S8", "space_group": "P-3m1", "property": "spin–orbit splittings at the band edges", "method": {"name": "r²SCAN with spin–orbit coupling", "program": "dft", "known_error": "In our tests on 11 semiconductors with no atom heavier than tellurium, r²SCAN's split-off energies were typically 5% under the measured ones (in Carrier and Wei, arXiv:cond-mat/0403409), while its gaps are usually too narrow, and its spin splittings have had only one test against measurement (Sakano et al., arXiv:1205.3005)."}, "notes": ["The bands, and so the gap, were made self-consistent with spin–orbit coupling, with no atom moved.", "The crystal has an inversion, which with time reversal keeps every level twofold, so no band's spins are split.", "The remaining notes are on the crystal's structure and ground state.", "Nearly all the compounds of Ra from which the hull is built are copies of like elements' compounds, so a missing competing phase is likelier than usual.", "The gap in r²SCAN+rVV10 is typically 20 to 30% too narrow, by our tests."], "values": {"r²SCAN_gap_without_the_coupling_eV": 2.44, "r²SCAN_gap_with_the_coupling_eV": 2.45, "valence_top_at": "Γ", "conduction_bottom_at": "A", "valence_spin_splitting_meV": 0, "valence_spin_splitting_coefficient_α_eV_Å": 0, "conduction_spin_splitting_meV": 0, "conduction_spin_splitting_coefficient_α_eV_Å": 0}, "structure": {"cell": {"a": 6.723, "c": 8.872}, "sites": [["Ra", "1a", 0, 0, 0], ["Ra", "2d", "1/3", "2/3", 0.3654], ["P", "2d", "1/3", "2/3", 0.7807], ["S", "2d", "1/3", "2/3", 0.0078], ["S", "6i", 0.1706, 0.8294, 0.6928]], "relaxed_in": "r²SCAN+rVV10", "starting_structure": "a guess, made by putting other elements into another crystal's structure, with its cell estimated from like compounds, by learned potentials and a fit to DFT's volumes"}, "ground_state": {"method": "r²SCAN+rVV10", "program": "dft", "energy_above_hull_meV_per_atom": 0, "magnetic_order": "none"}, "notes_on_the_results": {"notes": ["Without the coupling, neither edge is a threefold level that lies clear of the other bands, so no split-off energy is given."]}, "run_times": {"this_property": ["r²SCAN single point, 2 runs (13 atoms): 13 s (36 k-points) and 37 s (144 k-points) on 4 vCPUs (Intel Xeon).", "r²SCAN single point with band energies, 2 runs (13 atoms, 36 k-points): 14 s (bands at 6 k-points) and 25 s (bands at 24 k-points) on 4 vCPUs (Intel Xeon).", "r²SCAN+SOC single point with band energies (13 atoms, 36 k-points, with a search for the band edges over many further k-points): 4.5 min on 16 vCPUs (Intel Xeon).", "Together these used 78 vCPU-minutes."]}}